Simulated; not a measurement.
{"formula": "C18H16Cl2N2O10", "space_group": "P-1", "property": "Bader charges", "method": {"name": "r²SCAN+rVV10, with Bader's analysis of the density", "program": "our DFT code", "known_error": "In our tests on over 100 crystals, our DFT code's and VASP's mean charges of an element differed by 0.01 e in the median, and by about 0.3 e at most, in perchlorates, where our DFT code's match a calculation with all the electrons."}, "notes": ["Sites are numbered by element in the order of the structure's list, and are given only where an element's atoms differ by 0.05 e or more.", "A Bader charge is not an oxidation state: in a salt it's usually smaller, and in an alloy it also counts how the atoms share the space.", "Our own script averages the atoms' charges, and gives any maximum of the density on a bond between two like atoms of a non-metal or metalloid to those atoms."], "caution": "The crystal's structure or ground state is in some doubt; see the notes after the results.", "structure": {"cell": {"a": 6.745, "b": 8.215, "c": 9.551, "alpha": 106.21, "beta": 93.14, "gamma": 108.78}, "sites": [["C", "2i", 0.0281, 0.1748, 0.4978], ["C", "2i", 0.0507, 0.0304, 0.3681], ["C", "2i", 0.2065, 0.4728, 0.9262], ["C", "2i", 0.254, 0.4347, 0.0538], ["C", "2i", 0.2529, 0.6527, 0.9352], ["C", "2i", 0.3394, 0.7942, 0.0655], ["C", "2i", 0.3453, 0.5737, 0.188], ["C", "2i", 0.3848, 0.7528, 0.1915], ["C", "2i", 0.4097, 0.5404, 0.3256], ["H", "2i", -0.001, 0.9525, 0.7357], ["H", "2i", 0.1343, 0.3093, 0.5033], ["H", "2i", 0.135, 0.826, 0.5119], ["H", "2i", 0.1371, 0.3648, 0.8223], ["H", "2i", 0.2168, 0.0375, 0.3746], ["H", "2i", 0.3723, 0.9327, 0.0682], ["H", "2i", 0.4617, 0.6355, 0.5349], ["H", "2i", 0.4571, 0.8602, 0.2946], ["O", "2i", 0.0822, 0.145, 0.6331], ["O", "2i", 0.0772, 0.5732, 0.6983], ["O", "2i", 0.2957, 0.8486, 0.798], ["O", "2i", 0.4126, 0.6655, 0.4466], ["O", "2i", 0.4608, 0.409, 0.3238], ["N", "2i", 0.2052, 0.6942, 0.8004], ["Cl", "2i", 0.1833, 0.2078, 0.0396]], "relaxed_in": "r²SCAN+rVV10", "starting_structure": "a measured one from the Crystallography Open Database"}, "values": {"mean_charges_e": {"C": 0.34, "H": 0.16, "O": -0.91, "N": 0.39, "Cl": -0.21}, "charges_of_unlike_sites_e": {"C1": 0.49, "C2": 0.49, "C3": 0.05, "C4": 0.07, "C5": 0.21, "C6": 0.04, "C7": 0.03, "C8": 0.02, "C9": 1.7, "H1": 0.06, "H2": 0.04, "H3": 0.05, "H4": 0.2, "H5": 0.01, "H6": 0.13, "H7": 0.66, "H8": 0.12, "O1": -1.12, "O2": -0.47, "O3": -0.49, "O4": -1.22, "O5": -1.24}, "mean_basin_volumes_Å3": {"C": 8.6, "H": 5.6, "O": 15.8, "N": 6.5, "Cl": 27.1}}, "ground_state": {"method": "r²SCAN+rVV10", "program": "our DFT code", "energy_above_hull_meV_per_atom": 385, "magnetic_order": "none"}, "notes_on_the_results": {"notes": ["The remaining notes are on the crystal's structure and ground state.", "Its volume ends 6% smaller than in the measured structure from which it began. The calculation leaves out thermal and zero-point expansion.", "In our tests on crystals of molecules, so narrow a gap in r²SCAN+rVV10 was typically 25 to 40% narrower than HSE06's, which may itself be too narrow."]}, "run_times": {"this_property": ["Our DFT code, r²SCAN+rVV10 single point with Bader charges (48 atoms, 96 k-points): 18 s on 16 vCPUs (AMD EPYC)."]}}